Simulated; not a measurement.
{"formula": "MoNi", "space_group": "Cmcm", "property": "Bader charges", "method": {"name": "r²SCAN, with Bader's analysis of the density", "program": "our DFT code", "known_error": "In our tests on over 100 crystals, our DFT code's and VASP's mean charges of an element differed by 0.01 e in the median, and by about 0.3 e at most, in perchlorates, where our DFT code's match a calculation with all the electrons."}, "notes": ["A Bader charge is not an oxidation state: in a salt it's usually smaller, and in an alloy it also counts how the atoms share the space.", "Our own script averages the atoms' charges, and gives any maximum of the density on a bond between two like atoms of a non-metal or metalloid to those atoms.", "Electrons between the atoms, as in an electride, count as an atom's unless the density has a maximum there."], "structure": {"cell": {"a": 2.56, "b": 9.863, "c": 4.087}, "sites": [["Mo", "4c", 0, 0.165, 0.25], ["Ni", "4c", 0, 0.4341, 0.25]], "relaxed_in": "r²SCAN", "starting_structure": "a calculated one from the Alexandria database"}, "values": {"mean_charges_e": {"Mo": 0.42, "Ni": -0.42}, "mean_basin_volumes_Å3": {"Mo": 14.2, "Ni": 11.6}}, "ground_state": {"method": "r²SCAN", "program": "our DFT code", "energy_above_hull_meV_per_atom": 58, "magnetic_order": "none"}, "notes_on_the_results": {"notes": ["The remaining notes are on the crystal's structure and ground state.", "Another structure of this formula, one built by analogy with a form of MoCo, in space group R-3m, lies 14 meV per atom below the crystal."]}, "run_times": {"this_property": ["Our DFT code, r²SCAN single point with Bader charges (4 atoms, 3,888 k-points): 36 s on 4 vCPUs (Intel Xeon)."]}}